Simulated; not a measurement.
{"formula": "NaZnAsO4", "space_group": "P6_3", "property": "band gap under pressure", "method": {"name": "r²SCAN, from cells of slightly less and more volume with the shape and atoms relaxed, at 0 K", "program": "dft", "known_error": "In our tests of r²SCAN on nine mostly stiff crystals without moments, the gap's dE/d ln V was on average 1.0 eV from the measured one and its dE/dP 7 meV per GPa, though a soft crystal's error per GPa can be many times that."}, "notes": ["The remaining notes are on the crystal's structure and ground state.", "The gap in r²SCAN is typically 20 to 30% too narrow, by our tests."], "caution": "Some of these results are doubtful; see the notes after them.", "structure": {"cell": {"a": 8.976, "c": 8.203}, "sites": [["Na", "2a", 0, 0, 0], ["Na", "2b", "1/3", "2/3", 0.0116], ["Na", "2b", "1/3", "2/3", 0.4271], ["Zn", "6c", 0.0154, 0.3392, 0.3058], ["As", "6c", 0.028, 0.3417, 0.6993], ["O", "6c", 0.0969, 0.8749, 0.2059], ["O", "6c", 0.0996, 0.5703, 0.2213], ["O", "6c", 0.1317, 0.3957, 0.5188], ["O", "6c", 0.1836, 0.412, 0.844]], "relaxed_in": "r²SCAN", "starting_structure": "a calculated one from the Materials Project"}, "values": {"gap_slope_with_pressure_meV_per_GPa": 20.1, "gap_slope_with_log_volume_eV": -0.81, "least_direct_gap_slope_with_log_volume_eV": -0.81, "hydrostatic_bulk_modulus_GPa": 40.4}, "ground_state": {"method": "r²SCAN", "program": "dft", "energy_above_hull_meV_per_atom": 0, "band_gap_eV": 3.66, "magnetic_order": "none"}, "notes_on_the_results": {"notes": ["With 2% less and more volume (steps of 0.02 in ln V), and the shape and atoms relaxed, the pressure changes by +0.85 and −0.76 GPa, which is a bulk modulus of 40.4 GPa. Each 1% of volume changes a by 0.21% and c by 0.58%.", "The r²SCAN gap changes by +16 meV when squeezed and by −16 meV when stretched, so dE/d ln V is −0.81 eV and dE/dP is 20.1 meV per GPa.", "The gap stays direct, so the least direct gap has nearly the same slope.", "A slope of under 1 eV in the volume is within the method's error, so even its sign is unsure."]}, "run_times": {"this_property": ["r²SCAN relaxation in a fixed cell, 5 runs (42 atoms, 5×5×5 k-mesh): from 50 s (4 steps) to 68 s (2 steps) on 16 vCPUs, summing to 4.5 min.", "r²SCAN single point with band energies, 3 runs (42 atoms, 3×3×3 k-mesh, bands at 21 k-points): 12 to 33 s each on 16 vCPUs, summing to 63 s.", "Together these used 90 vCPU-minutes."]}}